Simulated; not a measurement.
{"formula": "Cs2UF6", "space_group": "P-3m1", "property": "electric field gradients and quadrupole couplings", "method": {"name": "r²SCAN+U (U = 1 eV on uranium)", "program": "our DFT code", "known_error": "In our tests on 74 crystals, none a known magnet or with a U, 83 quadrupole couplings lay typically 10% from the measured ones, but small ones can be far off, and in four salts with nearly degenerate d orbitals Fe's Mössbauer splittings were mostly 1.6 to 3 times too large."}, "notes": ["The gradients are for atoms at rest. Vzz is the tensor's principal value of largest size. A coupling is the size of eQVzz/h, for the isotope's tabulated quadrupole moment Q (Stone, IAEA, INDC(NDS)-0833, 2021).", "Spin–orbit coupling is left out, which can move the gradients at and beside U. In our tests it moved some heavy elements' by next to nothing, and Bi's in Bi₂Se₃ by over half.", "The gradients are those of the magnetic state, whose order, uneven filling of the orbitals or slight distortion can give a site a gradient or an asymmetry that the structure's symmetry forbids. Where it makes a site's atoms differ, the largest is given. An NQR line leaves out the hyperfine field of that order, which would split it.", "The remaining notes are on the crystal's structure and ground state.", "The ground state's moments on uranium are the spins alone, without the orbital moments that spin–orbit coupling brings. The real moments on uranium, and their order, may be quite different, or they may vanish.", "In our tests on UO₂, CeO₂ and CeF₃, the gap in r²SCAN+U was about 1 to 3 eV too narrow (against the measured gaps in Chen and Kaltsoyannis, J. Phys. Chem. C 126, 11426, 2022; Lukens et al., Chemical Science, 2023; and Itoh et al., Journal of Luminescence, 2009).", "With spin–orbit coupling a gap in r²SCAN+U is usually too narrow, so it needn't be nearer the real one than the gap without.", "r²SCAN+U can choose the wrong magnetic order, or give one to a crystal that really has none."], "caution": "The crystal's structure or ground state is in some doubt; see the notes after the results.", "structure": {"cell": {"a": 6.613, "c": 5}, "sites": [["Cs", "2d", "1/3", "2/3", 0.2998], ["U", "1a", 0, 0, 0], ["F", "6i", 0.1601, 0.8399, 0.762]], "relaxed_in": "r²SCAN+U (U = 1 eV on uranium)", "starting_structure": "a calculated one from the Alexandria database"}, "values": {"sites": {"Cs": {"Vzz_1e21_V_per_m2": -3.79, "asymmetry": 0.0, "Vzz_axis": "along c", "isotope": "133Cs", "quadrupole_coupling_size_MHz": 0.314, "highest_NQR_line_MHz": 0.067}, "U": {"Vzz_1e21_V_per_m2": null}, "F": {"Vzz_1e21_V_per_m2": 1.7, "asymmetry": 0.05}}}, "ground_state": {"method": "r²SCAN+U", "program": "our DFT code", "energy_above_hull_meV_per_atom": 43, "magnetic_order": "ferromagnetic", "kind_of_order_is_decided_in_this_method": false}, "repeats": [{"of": "a calculation of field gradients", "report": ["Where the record gives no value, any figure that this repeat has for it isn't a value either.", "Electric field gradients at Cs, by VASP in r²SCAN+U, for the crystal at rest. Vzz is the tensor's principal value of largest size, in 10²¹ V/m², and η its asymmetry. C_Q is the size of eQVzz/h, for ¹³³Cs, which has spin 7/2 and Q = −3.43 mb. Every atom is held where it was in our DFT code's calculation of the field gradients.", "Cs: Vzz = −3.83 along c and η = 0, so ¹³³Cs has C_Q = 0.318 MHz and its highest NQR line at 0.068 MHz.", "Vzz at other sites: U +19.9, F +1.60. Vzz at U is unsure, since the f shell may be partly filled, and this calculation can't be relied on for which of its orbitals are filled.", "Spin–orbit coupling is left out, which can move the gradients at and beside U.", "VASP can't search for the lowest filling of the f orbitals, so it was started from the one that our DFT code found, and kept that.", "In our tests in r²SCAN, gradients of over 10²¹ V/m² differed between the two codes by 2.5% in the median, and by 14% or more at one site in ten.", "The number of sites follows from the structure, which the repeat holds, so it isn't checked."], "run_times": {"this_calculation": ["Our DFT code, r²SCAN+U single point, 4 runs (9 atoms, spin-polarised): from 11 s (60 k-points) to 41 s (243 k-points) on 4 vCPUs (Intel Xeon), summing to 81 s.", "Our DFT code, r²SCAN+U search for the lowest filling of the orbitals, 2 runs (9 atoms, 18 k-points, spin-polarised, light settings): 7 to 10 s each on 4 vCPUs (Intel Xeon)."]}}], "notes_on_the_results": {"notes": ["In 10²¹ V/m², Vzz comes out as +35.4 (asymmetry 0.00) at U. That isn't given as a value, since the f shell may be partly filled, and this calculation can't be relied on for which of its orbitals are filled.", "The remaining notes are on the crystal's structure and ground state.", "The crystal lies 43 meV per atom above another structure of this formula, one built by analogy with a form of Rb₂UF₆, in space group Cmcm.", "The magnetic order is undecided, since the lowest states are too close to rank with confidence.", "The electrons with a U may settle in several states, and this is the lowest that a search found in this cell."]}, "run_times": {"this_property": ["Our DFT code, r²SCAN+U single point with electric field gradients (9 atoms, 288 k-points, spin-polarised): 46 s on 4 vCPUs (Intel Xeon)."]}}